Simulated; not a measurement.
{"title": "Sb(CH₃)₃(g) → Sb(CH₃)₂* + CH₃*, at the two atoms of one dimer (bare Si and bare Si) on otherwise H-covered Si(001)-2×1", "sort": "dissociative adsorption", "process": "epitaxy on Si from the vapour, or its doping, pretreatment or contamination", "equation": "Sb(CH₃)₃(g) → Sb(CH₃)₂* + CH₃*", "surface": "H-covered Si(001)-2×1: rows of dimers, eight to a cell. Each dangling bond bears H, except at the reacting site. The site is the two atoms of one dimer (Si and Si), which are bare. What it costs to uncover a site isn't counted. In the equation, * marks a group on the surface.", "molecules": ["trimethylantimony"], "series": [{"series": "dissociative adsorption, as the reaction changes (crystal: Si; face: (001)-2×1; cover of the other sites: H; at the two atoms of one dimer (bare Si and bare Si))", "what_changes": "the reaction", "here": "Sb(CH₃)₃(g) → Sb(CH₃)₂* + CH₃*"}, {"series": "dissociative adsorption, as the crystal changes (reaction: Sb(CH₃)₃(g) → Sb(CH₃)₂* + CH₃*; face: (001)-2×1; cover of the other sites: H; site: the two atoms of one dimer)", "what_changes": "the crystal", "here": "Si, at the two atoms of one dimer (bare Si and bare Si)"}, {"series": "dissociative adsorption, as the face changes (reaction: Sb(CH₃)₃(g) → Sb(CH₃)₂* + CH₃*; crystal: Si; cover of the other sites: H)", "what_changes": "the face", "here": "(001)-2×1, at the two atoms of one dimer (bare Si and bare Si)"}, {"series": "dissociative adsorption, as the cover of the other sites changes (reaction: Sb(CH₃)₃(g) → Sb(CH₃)₂* + CH₃*; crystal: Si; face: (001)-2×1; at the two atoms of one dimer (bare Si and bare Si))", "what_changes": "the cover of the other sites", "here": "H"}, {"series": "dissociative adsorption, as the site changes (reaction: Sb(CH₃)₃(g) → Sb(CH₃)₂* + CH₃*; crystal: Si; face: (001)-2×1; cover of the other sites: H)", "what_changes": "the site", "here": "at the two atoms of one dimer (bare Si and bare Si)"}], "method": {"slab": "The slab has 7 atomic layers, and was built at the bulk's r²SCAN+rVV10 lattice constants. Its lowest two layers are held, as is the underside's ending of H. The top's reconstruction and cover were chosen, and weren't tested against others. For this record DFT relaxed all but the 64 held atoms of the slab's 158 (Si₁₁₂H₄₆), in a periodic cell of 15.37 by 15.37 Å at 90° (2.36 nm²) that is 27.5 Å high. Any DFT that went into making the slab beforehand, as for its lattice constants, was done in our DFT code, another plane-wave PAW code.", "dft": "Plane-wave PAW DFT in VASP 6.6.1, with a cutoff of 500 eV, the single k-point (0.25, 0.25), Gaussian smearing of 0.02 eV and a dipole correction. Each gas is one molecule in a box, at the same cutoff. The PAW datasets are VASP's C_GW_new, H_GW, Sb_GW and Si, whose projectors are applied in real space on slabs. Structures were converged on r²SCAN+rVV10's own forces, to 0.03 eV/Å unless a doubt says otherwise, by our optimiser, in which a learned potential only chooses the next point. Each energy is then a single point from a fresh start, with its total moment held at a whole number. Where a closed shell on a slab had orbitals that polarise easily, or a narrow gap, a start with opposed moments was tried too, and a triplet if that won, if the gap was narrow or, in r²SCAN+rVV10, if one atom had filled and empty levels close together. A molecule with a small gap was tried at other total moments. Other methods began from r²SCAN+rVV10's moments, and on a slab kept an open shell's total. The lowest state is given, and that search can miss a lower one. The values in HSE06-D3(BJ), rev-vdW-DF2 and RPBE are such single points on r²SCAN+rVV10's structures, and not those methods' own minima or saddles. RPBE has no dispersion term, so can put a state that dispersion binds, as it does a large adsorbed molecule, far too high. Short launches in RPBE start each run, seed its spins, and print the charges of r²SCAN+rVV10's orbitals, which they then hold still. Their energies and forces, of which VASP can warn, aren't used.", "search": "Paths were searched with the potential PET-MAD (PET-MAD-S 1.6, learned from r²SCAN without spin), with D3(BJ) added. From 2 choices of reacting atoms it relaxed 112 poses with the bonds half made, tried to climb from 16 of them to saddles, and drove the bonds from 10 other starts, and found 8 paths, repeats included. 3 of the lowest paths were then tried in DFT. The record gives one that runs downhill from the gas if there is one, and otherwise the lowest, preferring those without side reactions. Each saddle has a negative curvature in DFT, and was followed down on both sides. A lower path, or another reaction altogether, may exist. Any barrier between the gas and the path's start wasn't searched for in DFT.", "clusters": "A value “on a cluster” is the slab's in HSE06-D3(BJ), plus the named method's less HSE06-D3(BJ)'s on C3H21SbSi9, which is cut from each structure around the reacting atoms, with H on its 12 cut bonds. A gas is its own cluster. Those runs are PySCF's, all-electron and scalar-relativistic (X2C), with density fitting and no counterpoise correction. The functionals are in x2c-TZVPPall with added diffuse functions, and the VV10 and rVV10 terms are evaluated on densities that were converged without them. Whatever the cluster leaves out, such as most of a molecule's binding by dispersion, stays the hybrid's. As a test of the cut, the change from r²SCAN+rVV10 to HSE06-D3(BJ) in the barrier differs by 0.03 eV between cluster and slab, or 2% of that value. In six other cases, ωB97M-V's values on a cluster lay a mean 0.07 eV (6%) from its values on the whole slab in our DFT code, mostly binding more, and 0.19 eV (25%) for one adsorption.", "zero_point_terms": "They are harmonic, from the vibrations of 19 atoms at and around the reacting bonds, with all the others held. Each is for r²SCAN+rVV10's own states, and needn't suit a method whose value is between others. DFT's are from central differences of 0.03 Å, which soften the turning of an X–H, so that a free H₂'s or HF's reads up to about 200i cm⁻¹. "}, "known_errors": ["This sort of step missed our check against measurements. Against 3 measured activation energies of hydrides' and HCl's sticking on Si(001) and Ge(001), with zero-point terms added and the lowest of our mechanisms for each, r²SCAN+rVV10 was off by 0.33 eV on average (98% of their mean size), and too low in each. On the same structures the error was 0.26 eV (77%) in HSE06-D3(BJ), 0.21 eV (62%) in rev-vdW-DF2, 0.19 eV (57%) in RPBE. An apparent activation energy of sticking is only a rough measure of the saddle's energy from the gas. These checks, and any counts of repeated searches, are from calculations in our DFT code, another code. On our DFT code's structures for 81 cases, VASP's barriers and energies differed from that code's by a mean 0.016 eV in r²SCAN+rVV10 (1.4% of their mean size), by 0.009 eV or less in HSE06-D3(BJ) and RPBE (under 1%), and by 0.031 eV in rev-vdW-DF2 (3%). In the 38 quickest of 64 cases that were repeated whole, r²SCAN+rVV10's values differed by a median 0.013 eV (1%). But three of those searches ended with another path or site, and had values up to fourfold, or 1.5 eV, apart.", "In 94 random steps of this kind, a second search with two to four times the tries found a path more than 0.1 eV lower, or one with no barrier, in 6, where barriers averaged 1.0 eV. Six slower ones hadn't ended, and neither search can find a mechanism that wasn't among its routes.", "In our DFT code, a finer k-mesh moved barriers and reaction energies by under 0.01 eV on average (under 1%), and by 0.17 eV at most.", "Energies are electronic ones, extrapolated to no smearing, with no zero-point, thermal or entropy terms and no spin–orbit coupling. They hold for this slab and coverage, and the slab's size wasn't varied for this case."], "reacting_bonds": {"site_and_mechanism": "Sb(CH₃)₂ goes to a surface Si atom and CH₃ to the other", "bonds_to_form": ["Sb159–Si12", "C160–Si11"], "bonds_to_break": ["Sb159–C160"]}, "outcome": "One saddle was found on the path.", "values": [{"quantity": "barrier", "definition": "The energy of the saddle less that of the path's start.", "eV": {"r²SCAN+rVV10": 1.45, "HSE06-D3(BJ)": 1.51, "rev-vdW-DF2": 1.31, "RPBE": 1.3, "ωB97M-V on a cluster": 1.5}, "agreement": "The slab's 3 methods with dispersion span 0.20 eV, or 14% of r²SCAN+rVV10's value.", "zero_point_term_to_add_eV": {"r²SCAN+rVV10": -0.06}}, {"quantity": "saddle's energy from the gas", "definition": "The energy of the saddle less that of the reactants apart. It's negative where the saddle lies below the gas's level.", "eV": {"r²SCAN+rVV10": -0.01, "HSE06-D3(BJ)": -0.23, "rev-vdW-DF2": -0.06, "RPBE": 0.82, "ωB97M-V on a cluster": -0.1}, "agreement": "The slab's 3 methods with dispersion agree on the sign, and span 0.22 eV.", "zero_point_term_to_add_eV": {"r²SCAN+rVV10": -0.03}}, {"quantity": "reverse barrier", "definition": "The energy of the saddle less that of the path's end.", "eV": {"r²SCAN+rVV10": 3.04, "HSE06-D3(BJ)": 3.03, "rev-vdW-DF2": 2.81, "RPBE": 2.86, "ωB97M-V on a cluster": 3.06}, "agreement": "The slab's 3 methods with dispersion span 0.23 eV, or 8% of r²SCAN+rVV10's value.", "zero_point_term_to_add_eV": {"r²SCAN+rVV10": -0.07}}, {"quantity": "adsorption energy", "definition": "The energy of the path's start less that of the reactants apart. It's negative where the gas binds, before it reacts. Only places near the reacting sites were searched.", "eV": {"r²SCAN+rVV10": -1.46, "HSE06-D3(BJ)": -1.74, "rev-vdW-DF2": -1.36, "RPBE": -0.49, "ωB97M-V on a cluster": -1.59}, "agreement": "The slab's 3 methods with dispersion agree on the sign, and span 0.38 eV, or 26% of r²SCAN+rVV10's value. RPBE, without dispersion, has the same sign as r²SCAN+rVV10.", "zero_point_term_to_add_eV": {"r²SCAN+rVV10": 0.04}}, {"quantity": "reaction energy", "definition": "The energy of the path's end less that of the reactants apart. It's negative where the step releases energy. The product is the minimum in which this path ends, and may not be the lowest.", "eV": {"r²SCAN+rVV10": -3.05, "HSE06-D3(BJ)": -3.26, "rev-vdW-DF2": -2.86, "RPBE": -2.04, "ωB97M-V on a cluster": -3.16}, "agreement": "The slab's 3 methods with dispersion agree on the sign, and span 0.40 eV, or 13% of r²SCAN+rVV10's value. RPBE, without dispersion, has the same sign as r²SCAN+rVV10.", "zero_point_term_to_add_eV": {"r²SCAN+rVV10": 0.04}}, {"quantity": "reaction energy to the lowest product found", "definition": "The same equation's energy, to the lowest product of a separate search over sites and conformers, which a learned potential proposed and DFT relaxed. No path to that product was calculated. This case's series take this value. Its route or site, before it relaxed: Sb(CH₃)₂ goes to a surface Si atom and CH₃ to the other. In it Si11 is bonded to Si27, Si23, Si12 and Sb159; Si12 is bonded to C160, Si28, Si24 and Si11; Sb159 is bonded to C168, C164 and Si11; C160 is bonded to H162, H161, H163 and Si12. It's the lower of the two in r²SCAN+rVV10, but in RPBE the product of the plain reaction energy lies lower.", "eV": {"r²SCAN+rVV10": -3.11, "HSE06-D3(BJ)": -3.33, "rev-vdW-DF2": -2.92, "RPBE": -1.9}, "agreement": "The slab's 3 methods with dispersion agree on the sign, and span 0.41 eV, or 13% of r²SCAN+rVV10's value. RPBE, without dispersion, has the same sign as r²SCAN+rVV10."}], "rate_constants": {"about": "log₁₀ of rates in s⁻¹ over one saddle at one site, by harmonic transition-state theory. Each takes its method's energies, and r²SCAN+rVV10's quantum vibrations of the atoms that the zero-point terms cover, with those under 50 cm⁻¹ raised to that. The spread is that of the methods with dispersion. It isn't the whole error, since tunnelling, other paths, anharmonic motion and the other atoms' entropy are left out. None is given where a barrier is too low for the theory, or from a molecule that the method binds by under 3kT. They haven't been checked against measurements, and aren't rates of growth or etching.", "tables": [{"of": "From the gas over the saddle. It's for a free site and an ideal gas at 1 Torr, and holds while adsorbed molecules mostly desorb again. None is given where they would mostly fill the site.", "rates": [{"celsius": 400, "log10_per_second": {"r²SCAN+rVV10": 0.9, "HSE06-D3(BJ)": null, "rev-vdW-DF2": 1.3, "RPBE": -5.3, "ωB97M-V on a cluster": null}}, {"celsius": 600, "log10_per_second": {"r²SCAN+rVV10": 1.1, "HSE06-D3(BJ)": 2.3, "rev-vdW-DF2": 1.3, "RPBE": -3.7, "ωB97M-V on a cluster": 1.6}, "spread_in_decades": 1.2}, {"celsius": 800, "log10_per_second": {"r²SCAN+rVV10": 1.2, "HSE06-D3(BJ)": 2.2, "rev-vdW-DF2": 1.4, "RPBE": -2.7, "ωB97M-V on a cluster": 1.6}, "spread_in_decades": 1.0}, {"celsius": 1000, "log10_per_second": {"r²SCAN+rVV10": 1.4, "HSE06-D3(BJ)": 2.2, "rev-vdW-DF2": 1.5, "RPBE": -1.9, "ωB97M-V on a cluster": 1.7}, "spread_in_decades": 0.8}]}, {"of": "From the path's start over the saddle. The molecule can desorb instead, so this doesn't rank gases by how readily they react.", "rates": [{"celsius": 400, "log10_per_second": {"r²SCAN+rVV10": 2.0, "HSE06-D3(BJ)": 1.4, "rev-vdW-DF2": 3.0, "RPBE": 3.0, "ωB97M-V on a cluster": 1.6}, "spread_in_decades": 1.6}, {"celsius": 600, "log10_per_second": {"r²SCAN+rVV10": 4.4, "HSE06-D3(BJ)": 4.0, "rev-vdW-DF2": 5.2, "RPBE": 5.2, "ωB97M-V on a cluster": 4.1}, "spread_in_decades": 1.2}, {"celsius": 800, "log10_per_second": {"r²SCAN+rVV10": 5.9, "HSE06-D3(BJ)": 5.6, "rev-vdW-DF2": 6.5, "RPBE": 6.5, "ωB97M-V on a cluster": 5.6}, "spread_in_decades": 0.9}, {"celsius": 1000, "log10_per_second": {"r²SCAN+rVV10": 6.9, "HSE06-D3(BJ)": 6.7, "rev-vdW-DF2": 7.5, "RPBE": 7.5, "ωB97M-V on a cluster": 6.7}, "spread_in_decades": 0.8}]}, {"of": "Backwards from the path's end over the saddle.", "rates": [{"celsius": 400, "log10_per_second": {"r²SCAN+rVV10": -9.5, "HSE06-D3(BJ)": -9.4, "rev-vdW-DF2": -7.8, "RPBE": -8.2, "ωB97M-V on a cluster": -9.7}, "spread_in_decades": 1.9}, {"celsius": 600, "log10_per_second": {"r²SCAN+rVV10": -4.3, "HSE06-D3(BJ)": -4.3, "rev-vdW-DF2": -3.0, "RPBE": -3.3, "ωB97M-V on a cluster": -4.5}, "spread_in_decades": 1.5}, {"celsius": 800, "log10_per_second": {"r²SCAN+rVV10": -1.1, "HSE06-D3(BJ)": -1.1, "rev-vdW-DF2": 0.0, "RPBE": -0.3, "ωB97M-V on a cluster": -1.2}, "spread_in_decades": 1.2}, {"celsius": 1000, "log10_per_second": {"r²SCAN+rVV10": 1.1, "HSE06-D3(BJ)": 1.1, "rev-vdW-DF2": 2.0, "RPBE": 1.8, "ωB97M-V on a cluster": 1.0}, "spread_in_decades": 1.0}]}]}, "notes": ["HSE06-D3(BJ)'s exact exchange is on VASP's coarser grid (PRECFOCK = Fast). "], "states": {"about": "All of these are r²SCAN+rVV10's, unless a key names another method. An atom's number is its place in the cell, and a bonded neighbour is any atom within about 1.3 times the sum of the covalent radii, which at a saddle can be a mere contact. Energies count from the surface before the step, with any arriving gas far away. An imaginary wavenumber is from DFT's curvature along a direction that the optimiser's model gave, so its size is roughly a lower limit. A slab's gap and edges are those of the whole thin slab at its k-points, surface states and underside included, so they aren't the material's own. Those points omit Γ, so they can overstate even the slab's gap, and serve only to compare states. Where a molecule has no bound empty level, its LUMO is a state of its box. The dipole is the whole cell's, and is positive where its positive end is on top. Bader's charges are left out where their basins were doubtful, and on a slab with covalent bonds between like atoms, where their signs can mislead. Hirshfeld's are on another scale, and are usually several times smaller. ", "in_order": [{"state": "the surface before the step", "is": "a minimum", "bonded_neighbours_Å": {"Si11": "Si12 2.30, Si23 2.38, Si27 2.38", "Si12": "Si11 2.30, Si28 2.33, Si24 2.33"}, "hirshfeld_charges_e": {"Si11": -0.09, "Si12": 0.09}, "gap_eV": {"r²SCAN+rVV10": 1.17, "HSE06-D3(BJ)": 1.56}, "band_edges_from_the_vacuum_eV": {"r²SCAN+rVV10": {"highest_filled": -5.15, "lowest_empty": -3.98}, "HSE06-D3(BJ)": {"highest_filled": -5.34, "lowest_empty": -3.78}}, "dipole_e_Å": 0.15}, {"state": "the arriving gas", "is": "a molecule of SbC₃H₉", "lengths_Å": {"Sb159–C160": 2.17}, "bonded_neighbours_Å": {"Sb159": "C164 2.17, C168 2.17, C160 2.17", "C160": "H163 1.09, H161 1.09, H162 1.09, Sb159 2.17"}, "hirshfeld_charges_e": {"Sb159": 0.3, "C160": -0.2}, "homo_lumo_gap_eV": {"r²SCAN+rVV10": 5.34, "HSE06-D3(BJ)": 5.56}}, {"state": "the path's start", "is": "a minimum", "energy_eV": -1.46, "lengths_Å": {"Sb159–Si12": 4.07, "C160–Si11": 4.04, "Sb159–C160": 2.14}, "bonded_neighbours_Å": {"Si11": "Si27 2.36, Si23 2.36, Si12 2.42, Sb159 2.60", "Si12": "Si28 2.40, Si24 2.40, Si11 2.42", "Sb159": "C168 2.13, C160 2.14, C164 2.14, Si11 2.60", "C160": "H161 1.09, H163 1.09, H162 1.09, Sb159 2.14"}, "hirshfeld_charges_e": {"Si11": 0.01, "Si12": -0.13, "Sb159": 0.5, "C160": -0.17}, "gap_eV": {"r²SCAN+rVV10": 1.54, "HSE06-D3(BJ)": 1.94}, "dipole_e_Å": 0.97, "other_bonds_since_the_reactants": "Si11–Sb159 formed"}, {"state": "the saddle", "is": "a saddle", "energy_eV": -0.01, "lengths_Å": {"Sb159–Si12": 3.2, "C160–Si11": 2.15, "Sb159–C160": 2.43}, "angles_deg": {"C160–Sb159–Si12": 85, "Sb159–C160–Si11": 80}, "bonded_neighbours_Å": {"Si11": "C160 2.15, Si27 2.37, Si23 2.37, Si12 2.42, Sb159 2.97", "Si12": "Si24 2.38, Si28 2.39, Si11 2.42, Sb159 3.20", "Sb159": "C168 2.15, C164 2.20, C160 2.43, Si11 2.97, Si12 3.20", "C160": "H161 1.09, H163 1.10, H162 1.10, Si11 2.15, Sb159 2.43"}, "hirshfeld_charges_e": {"Si11": 0.09, "Si12": -0.12, "Sb159": 0.48, "C160": -0.17}, "gap_eV": {"r²SCAN+rVV10": 1.35, "HSE06-D3(BJ)": 1.79}, "dipole_e_Å": 0.94}, {"state": "the path's end", "is": "a minimum", "energy_eV": -3.05, "lengths_Å": {"Sb159–Si12": 2.6, "C160–Si11": 1.89, "Sb159–C160": 4.49}, "bonded_neighbours_Å": {"Si11": "C160 1.89, Si23 2.36, Si27 2.36, Si12 2.42", "Si12": "Si24 2.36, Si28 2.36, Si11 2.42, Sb159 2.60", "Sb159": "C168 2.18, C164 2.18, Si12 2.60", "C160": "H162 1.09, H161 1.09, H163 1.09, Si11 1.89"}, "hirshfeld_charges_e": {"Si11": 0.12, "Si12": -0.01, "Sb159": 0.25, "C160": -0.2}, "gap_eV": {"r²SCAN+rVV10": 1.96, "HSE06-D3(BJ)": 2.4}, "dipole_e_Å": 0.49}]}, "structures": {"about": "Positions in Å of the reacting groups and the atoms that hold them, with the vacuum along +z. The slab is periodic in its plane, so two bonded atoms may be printed a cell apart. The minima and saddles are r²SCAN+rVV10's.", "the path's start": "Si11 8.61 7.69 14.81; Si12 10.98 7.69 15.31; Si23 7.81 5.75 13.73; Si24 11.40 5.86 13.81; Si27 7.81 9.63 13.73; Si28 11.40 9.51 13.81; Sb159 7.31 7.68 17.07; C160 6.04 6.01 17.44; H161 6.65 5.18 17.80; H162 5.29 6.29 18.18; H163 5.54 5.72 16.51; C164 6.02 9.34 17.46; H165 6.61 10.16 17.85; H166 5.54 9.64 16.53; H167 5.27 9.02 18.18; C168 8.56 7.67 18.80; H169 9.20 8.55 18.78; H170 7.93 7.68 19.70; H171 9.19 6.78 18.78", "the saddle": "Si11 8.59 7.68 14.87; Si12 10.98 7.65 15.24; Si23 7.83 5.75 13.72; Si24 11.41 5.82 13.78; Si27 7.80 9.62 13.77; Si28 11.40 9.53 13.82; Sb159 9.12 8.96 17.49; C160 7.43 7.41 16.66; H161 7.64 6.36 16.88; H162 7.06 7.85 17.60; H163 6.55 7.53 16.02; C164 7.67 9.79 18.93; H165 8.19 10.56 19.49; H166 6.84 10.26 18.39; H167 7.28 9.03 19.62; C168 9.71 7.38 18.83; H169 10.39 7.82 19.57; H170 8.84 6.97 19.35; H171 10.24 6.61 18.27", "the path's end": "Si11 8.37 7.68 15.02; Si12 10.80 7.69 15.03; Si23 7.80 5.78 13.76; Si24 11.42 5.78 13.78; Si27 7.80 9.60 13.76; Si28 11.41 9.59 13.76; Sb159 12.00 7.91 17.33; C160 7.56 7.66 16.72; H161 7.90 6.80 17.31; H162 7.78 8.57 17.28; H163 6.48 7.59 16.61; C164 10.50 9.20 18.25; H165 10.97 9.79 19.03; H166 10.05 9.86 17.52; H167 9.72 8.57 18.69; C168 11.24 6.12 18.30; H169 11.27 6.31 19.38; H170 10.21 5.92 17.99; H171 11.87 5.27 18.07"}, "run_times": ["relaxations with the learned potential PET-MAD and D3(BJ) (158 atoms): 69 s on 8 vCPUs (AMD EPYC).", "search for the step's paths with the learned potential PET-MAD and D3(BJ) (171 atoms): 3,503 s on 16 vCPUs (Intel Xeon).", "search for the lowest product with the learned potential PET-MAD and D3(BJ) (171 atoms): 619 s on 16 vCPUs (AMD EPYC).", "single points of a molecule or a capped cluster in HSE06-D3(BJ), ωB97M-V, r²SCAN+rVV10, in a triple-zeta basis, in PySCF, 2 runs (13 to 21 atoms): 68 to 269 s each on 8 vCPUs (AMD EPYC).", "single points of a molecule or a capped cluster in HSE06-D3(BJ), ωB97M-V, r²SCAN+rVV10, in a triple-zeta basis, in PySCF, 3 runs (34 atoms): 411 to 535 s each on 16 vCPUs (AMD EPYC, Intel Xeon)."]}